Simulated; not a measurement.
{"film": "amorphous Ga–Zn oxide (Ga:Zn = 1:1)", "defect": "an oxygen vacancy", "method": "Plane-wave PAW DFT in VASP 6.6.1, with the potentials In_d, Ga_d_GW, Zn, O and H, at 450 eV, in a periodic amorphous cell of about 72 metal atoms, made self-consistent at the one k-point (¼, ¼, ¼). Each run begins with a rough one in PBEsol, which in a charged cell gives a BRMIX warning, as it starts from neutral atoms. Every run is a single point at a structure that r²SCAN relaxed in our DFT code, in a cell that a learned potential had quenched. A defect's structure is a minimum from a search about one site. It needn't be the lowest there, nor its charge the stable one. The cell has one defect for about 100 O, and a uniform background cancels any charge. Its O are matched to the perfect film's by the least movement, which also names any vacant site, and a distance from the defect is from the nearest of that site and its H. The O K edge is the absorption of X-rays by one O's 1s electron, in the dipole approximation, as the mean of three polarisations. The cell is made self-consistent, without spin, with a whole 1s electron or half of one taken from that O and from the cell, in the meta-GGA r²SCAN or LAK. With that density held, the empty levels are found at four special k-points. A line's energy is its level, plus the cost in total energy of the whole hole in the same functional, plus one constant for each method, which puts crystalline ZnO's highest peak at 537.6 eV, the median of seven published spectra, which span 1.1 eV. Lines are Gaussians, 1 eV wide at half height, and there are no vibrations or excitations of a second electron. Everything is for 528 to 548 eV. The edge is where the cross-section first reaches 0.25 Mb, the mean energy is weighted by it, and a peak is a maximum that stands out by 3% of the highest. An initial-state shift is the depth of r²SCAN's 1s level with no hole, less the mean in the perfect cell. For that, the levels of the half of the atoms that lie furthest from the defect are aligned with the perfect cell's. The O is the hydroxyl's, or at a vacancy the one within 4 Å whose level the vacancy changes most, up or down. It's compared with the O at the same site of the perfect film. A film's spectrum would be the mean over all its O. The initial-state shifts aren't corrected for the charged defect's periodic images or background. In, Ga and Zn count as bonded to O within 2.65, 2.35 and 2.5 Å, and to H within 2.45, 2.2 and 2.25, and H to O within 1.3.", "film's_making": "The film is modelled by 8 cubic, periodic and stoichiometric cells of 162 atoms, with no surface and no hydrogen of their own. A learned potential cooled each from a melt, at 10 K/ps from 1,900 to 700 K, at no pressure. r²SCAN relaxed the cells to zero pressure, though a cube keeps a shear stress of about 1 GPa, and aged them: it put a vacancy (neutral, and +2) or a proton at each O, or a hydride beside each metal atom, relaxed, undid that and relaxed again, and kept any form that was over 0.04 eV lower with no O–O or metal–metal bond. A wider search can still find lower ones. A sputtered or ALD film isn't made so, and its structure may differ.", "known_errors": "At three sites in r²SCAN with a whole hole, a 3×3×3 mesh in place of the four k-points changed the cross-section by 1% on average, and moved the edge and peaks by at most 0.1 eV, though a faint peak can come or go. No larger cell was tried, and no second code has repeated a spectrum.", "lab_check": "Six measured peaks of crystalline β-Ga₂O₃, In₂O₃ and Mg(OH)₂ were compared with our nearest ones. On the scale that we had fixed beforehand, from the highest peaks of ZnO and MgO, r²SCAN's with a whole hole were 1.0 eV off on average, or 30% of the peaks' spacing, which misses our bar of 15%. That matched different peaks of MgO, so after seeing the spectra we set the scale here on ZnO alone. On it the miss is 0.5 eV (15%) with a whole hole in either functional, which is no fresh test. Half a hole does as well on the oxides, but gives no separate first peak in the hydroxide. The heights weren't checked, and we found no measured spectrum of a film like these or of a defect.", "series": "O K edges: oxygen vacancies in amorphous Ga–Zn oxide (Ga:Zn = 1:1)", "cell": {"name": "cell 5, site 101", "atoms_with_no_defect": "Ga36 Zn36 O90", "side_Å": 12.7, "film's_density_g/cm³": 5.17}, "charge": "+2", "metals_about_the_vacant_site_in_the_perfect_film": "Ga2Zn", "atoms_within_4_Å_of_the_defect_or_described_below,_by_their_numbers_in_this_cell,_xyz_in_Å": "the vacant site: 0.00 0.00 0.00; O 81: -1.42 -0.65 -2.09; O 119: -2.80 0.57 0.17; Zn 70: 0.51 -2.78 -0.94; Ga 35: -2.37 0.88 -1.57; Ga 23: 0.18 -0.49 -2.96; Ga 26: 0.12 1.85 2.42; O 135: 1.85 1.61 1.92; O 93: 1.03 1.17 -2.72; O 114: -0.99 0.54 3.03; O 156: -1.13 2.81 1.48; O 131: 1.22 -1.92 -2.55; O 96: 1.02 3.31 -0.40; O 120: 1.72 -3.13 0.47; O 149: -1.72 2.59 -1.88; Ga 18: -2.82 1.96 1.34; Zn 63: 0.32 3.02 -2.14; O 129: -1.26 -3.53 -0.35; Zn 43: 2.67 2.65 0.39; Zn 71: 3.01 0.82 -2.38; O 75: -0.25 -2.54 3.06", "about_this_form": ["The film doesn't go back once this defect is undone, so its changes include a lasting rearrangement."], "O": "atom 93", "is": "the most changed O within 4 Å", "neighbours_(and_how_many_O_each_metal_has)": "Ga at 1.88 Å (4 O), Zn at 2.01 Å (4 O), Zn at 2.04 Å (4 O), Zn at 2.07 Å (4 O)", "from_the_defect_Å": 3.14, "in_the_perfect_film": "Zn at 1.90 Å (5 O), Zn at 1.94 Å (4 O), Zn at 1.95 Å (4 O)", "moved_from_there_Å": 0.21, "initial-state_shift_in_r²SCAN_eV": 0.66, "of_which_the_change_from_the_perfect_film_eV": 1.17, "absorption_in_the_perfect_film": {"cross-section_in_Mb_at_every_0.5_eV_from_528_eV": {"r²SCAN, whole hole": "0.00 0.00 0.00 0.00 0.00 0.02 0.07 0.19 0.43 0.71 0.81 0.87 0.96 1.07 1.07 0.95 0.76 0.62 0.61 0.65 0.60 0.49 0.44 0.42 0.45 0.48 0.41 0.36 0.35 0.32 0.33 0.39 0.43 0.42 0.41 0.40 0.41 0.43 0.44 0.43 0.43", "r²SCAN, half a hole": "0.00 0.00 0.00 0.00 0.01 0.05 0.12 0.25 0.45 0.61 0.69 0.75 0.90 1.12 1.28 1.19 0.99 0.88 0.86 0.85 0.73 0.62 0.56 0.56 0.62 0.57 0.49 0.45 0.40 0.38 0.43 0.47 0.47 0.47 0.46 0.45 0.49 0.50 0.49 0.47 0.45", "LAK, whole hole": "0.00 0.00 0.00 0.00 0.01 0.03 0.09 0.23 0.49 0.73 0.80 0.88 0.97 1.04 0.99 0.86 0.71 0.62 0.63 0.64 0.57 0.46 0.41 0.42 0.45 0.47 0.40 0.35 0.33 0.30 0.33 0.39 0.42 0.40 0.38 0.39 0.41 0.43 0.43 0.43 0.42"}, "peaks_in_eV_(and_Mb)": {"r²SCAN, whole hole": "534.7 (1.09), 537.5 (0.65), 540.4 (0.48)", "r²SCAN, half a hole": "535.0 (1.28), 540.0 (0.62), 546.4 (0.50)", "LAK, whole hole": "534.5 (1.04), 537.4 (0.65), 540.3 (0.47), 544.0 (0.42)"}, "edge_eV": {"r²SCAN, whole hole": 531.66, "r²SCAN, half a hole": 531.51, "LAK, whole hole": 531.54}, "mean_energy_eV": {"r²SCAN, whole hole": 538.44, "r²SCAN, half a hole": 538.59, "LAK, whole hole": 538.38}}, "absorption_with_the_defect": {"cross-section_in_Mb_at_every_0.5_eV_from_528_eV": {"r²SCAN, whole hole": "0.00 0.00 0.00 0.00 0.00 0.00 0.00 0.03 0.08 0.22 0.54 0.91 1.08 1.14 1.22 1.23 1.15 1.06 1.00 0.82 0.67 0.60 0.55 0.47 0.38 0.35 0.40 0.39 0.34 0.33 0.36 0.37 0.38 0.39 0.37 0.35 0.37 0.39 0.40 0.41 0.40", "r²SCAN, half a hole": "0.00 0.00 0.00 0.00 0.00 0.00 0.01 0.04 0.11 0.24 0.46 0.68 0.84 0.98 1.15 1.33 1.36 1.34 1.29 1.12 0.98 0.90 0.79 0.63 0.51 0.53 0.53 0.47 0.44 0.45 0.44 0.45 0.47 0.45 0.42 0.41 0.42 0.44 0.47 0.47 0.46", "LAK, whole hole": "0.00 0.00 0.00 0.00 0.00 0.00 0.01 0.03 0.09 0.29 0.66 0.96 1.05 1.10 1.17 1.17 1.10 1.03 0.94 0.74 0.61 0.57 0.53 0.45 0.36 0.35 0.39 0.38 0.34 0.33 0.35 0.35 0.36 0.37 0.36 0.36 0.37 0.37 0.39 0.40 0.39"}, "peaks_in_eV_(and_Mb)": {"r²SCAN, whole hole": "535.3 (1.24), 541.2 (0.40), 544.4 (0.39)", "r²SCAN, half a hole": "535.8 (1.37)", "LAK, whole hole": "535.2 (1.18), 541.1 (0.40)"}, "edge_eV": {"r²SCAN, whole hole": 532.56, "r²SCAN, half a hole": 532.52, "LAK, whole hole": 532.43}, "mean_energy_eV": {"r²SCAN, whole hole": 538.49, "r²SCAN, half a hole": 538.84, "LAK, whole hole": 538.43}}, "change_from_the_perfect_film_eV": {"edge": {"r²SCAN, whole hole": 0.91, "r²SCAN, half a hole": 1.02, "LAK, whole hole": 0.88}, "mean energy": {"r²SCAN, whole hole": 0.05, "r²SCAN, half a hole": 0.25, "LAK, whole hole": 0.05}}, "run_times": ["r²SCAN ground state, with core levels and field gradients, in VASP, 2 runs (161 to 162 atoms): 437 to 818 s each on 16 vCPUs (AMD EPYC, Intel Xeon).", "r²SCAN single point with a core hole, and its absorption at that density, in VASP, 2 runs (161 to 162 atoms): 1,613 to 2,612 s each on 16 vCPUs (Intel Xeon).", "r²SCAN single point with half a core hole, and its absorption at that density, in VASP, 2 runs (161 to 162 atoms): 1,567 to 1,837 s each on 16 vCPUs (Intel Xeon).", "LAK single point with a core hole, and its absorption at that density, in VASP, 2 runs (161 to 162 atoms): 1,623 to 1,715 s each on 16 vCPUs (AMD EPYC, Intel Xeon).", "LAK ground state, with core levels and field gradients, in VASP, 2 runs (161 to 162 atoms): 539 to 702 s each on 16 vCPUs (AMD EPYC, Intel Xeon)."]}